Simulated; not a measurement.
{"formula": "HfAgGe", "space_group": "I4/mmm", "property": "electric field gradients and quadrupole couplings", "method": {"name": "r²SCAN", "program": "dft", "known_error": "In our tests on 74 crystals, 83 quadrupole couplings of various elements lay typically 10% from the measured ones, and within 25% four times in five, though small ones can be far off."}, "notes": ["The gradients are for atoms at rest. Vzz is the tensor's principal value of largest size. A coupling is the size of eQVzz/h, for the isotope's tabulated quadrupole moment Q (Stone, IAEA, INDC(NDS)-0833, 2021).", "Spin–orbit coupling is left out, which can move the gradients at and beside Hf. In our tests it moved some heavy elements' by next to nothing, and Bi's in Bi₂Se₃ by over half."], "caution": "Some of these results are doubtful; see the notes after them.", "values": {"sites": {"Hf": {"Vzz_1e21_V_per_m2": 2.39, "asymmetry": 0.0, "isotope": "177Hf", "quadrupole_coupling_size_MHz": 194, "highest_NQR_line_MHz": 41.7}, "Ag": {"Vzz_1e21_V_per_m2": -2.98, "asymmetry": 0.42}, "Ge": {"Vzz_1e21_V_per_m2": 7.51, "asymmetry": 0.0, "Vzz_axis": "along c (towards a neighbouring Hf)", "isotope": "73Ge", "quadrupole_coupling_size_MHz": 35.6, "highest_NQR_line_MHz": 5.93}}}, "structure": {"cell": {"a": 3.869, "c": 14.478}, "sites": [["Hf", "4e", 0, 0, 0.1735], ["Ag", "4c", 0, 0.5, 0], ["Ge", "4e", 0, 0, 0.3595]], "relaxed_in": "r²SCAN", "starting_structure": "a guess, made by putting other elements into another crystal's structure, and relaxing or resizing it with learned potentials"}, "ground_state": {"method": "r²SCAN", "program": "dft", "energy_above_hull_meV_per_atom": 64, "magnetic_order": "none"}, "notes_on_the_results": {"notes": ["By Löwdin's projections, Ge's p orbital along the axis of Vzz holds 1.06 electrons, and the two across it 1.12 each on average. These counts move charge from anions to cations, so they compare only between sites with like neighbours, and to about 0.03 electron. In our tests an imbalance of under 0.2 electron followed the gradient poorly.", "At Hf and Ag, a coarser mesh of k-points may change the gradient by up to a quarter, or by 0.04 × 10²¹ V/m² where it is small."]}, "run_times": {"this_property": ["r²SCAN single point with electric field gradients (6 atoms, 3,888 k-points): 28 s on 16 vCPUs (Intel Xeon).", "r²SCAN single point with electric field gradients (6 atoms, 1,728 k-points): 52 s on 4 vCPUs (Intel Xeon).", "r²SCAN single point (6 atoms, 800 k-points): 40 s on 4 vCPUs (Intel Xeon).", "Together these used 14 vCPU-minutes."]}}